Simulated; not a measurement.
{"formula": "MgIn3", "space_group": "Pm-3m", "property": "pair of antisites", "of": {"defect": "In and Mg on each other's sites", "charge": 0}, "method": {"name": "r²SCAN supercell, relaxed in a fixed cell", "program": "dft", "known_error": "It wasn't checked against measurement; in our tests larger cells changed it by up to 0.52 eV, and may change it by more where the two atoms aren't neighbours or leave their sites."}, "notes": ["Two nearby atoms of unlike elements, from among In and Mg, were exchanged in a supercell of 48 atoms that repeats every 11.3 Å, and all atoms were relaxed in the fixed cell."], "values": {"energy_to_exchange_two_nearby_atoms_eV": 0.17}, "structure": {"cell": {"a": 4.598}, "sites": [["Mg", "1a", 0, 0, 0], ["In", "3c", 0, 0.5, 0.5]], "relaxed_in": "r²SCAN", "starting_structure": "a calculated one from the Materials Project"}, "ground_state": {"method": "r²SCAN", "program": "dft", "energy_above_hull_meV_per_atom": 15, "magnetic_order": "none"}, "notes_on_the_results": {"notes": ["The pair is In–Mg (3.25 Å), whose exchange takes 0.17 eV.", "The mean distance to the atoms that were nearest to each site goes from 3.25 to 3.23 Å with Mg on In's site (9 In and 3 Mg) and from 3.25 to 3.27 Å with In on Mg's site (1 Mg and 11 In).", "A learned potential (PET-OMat) gave DFT its first guess, and found no other low minimum by pushing the atoms around this pair, leaving aside any in which it goes back."]}, "run_times": {"this_property": ["The learned potential PET-OMat, relaxations of a supercell with an antisite pair (48 atoms, 1 defect position): 33 s on 16 vCPUs (AMD EPYC).", "r²SCAN relaxation in a fixed cell, 2 runs (48 atoms, 18 k-points): 54 s (3 steps) and 67 s (4 steps) on 16 vCPUs (Intel Xeon).", "r²SCAN single point, 2 runs (4 atoms): 7 s (216 k-points) and 32 s (1,500 k-points) on 4 vCPUs (Intel Xeon).", "r²SCAN single point (48 atoms, 5×5×5 k-mesh): 5.8 min on 16 vCPUs (Intel Xeon).", "Together these used 2.3 vCPU-hours.", "Its runs, timed or not, include those on the perfect crystal."]}}